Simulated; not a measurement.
{"material": "amorphous Hf₅₄Al₄₆ oxide", "nominal_atomic_percent": {"Al": 16.61, "Hf": 19.49, "O": 63.9}, "how_its_cells_were_made": "The learned potential PET-MAD-S 1.6 cooled 6 melts of about 97 atoms (starting temperature 4100 to 4400 K) at 90 to 98 K/ps, with its pressure corrected to DFT's, to 45% of their starting temperature, and then to 300 K in a few ps. VASP, in r²SCAN+rVV10 without spin, then relaxed each glass's atoms and volume at 0 K. Springs kept the hot anions from pairing. So fast a quench leaves more disorder than a real glass has, and the composition may really crystallise or unmix.", "cell": "Number 4 of 6. One cell's values scatter about the glass's.", "atoms_in_the_cell": {"Al": 16, "Hf": 19, "O": 62}, "structure": {"method": "A learned potential's quench, last relaxed in r²SCAN+rVV10 by our DFT code.", "cubic_cell_side_angstrom": 10.481, "positions_angstrom": {"Al": [[6.11, 0.98, 6.77], [4.0, 5.69, 2.99], [1.15, 2.32, 1.7], [9.49, 1.25, 9.74], [2.31, 1.25, 9.98], [1.03, 5.39, 1.0], [6.81, 7.64, 9.72], [6.2, 8.83, 7.14], [1.26, 9.04, 5.75], [9.68, 4.17, 6.46], [2.03, 5.32, 5.39], [4.23, 10.02, 0.88], [3.3, 7.32, 7.5], [6.65, 0.18, 9.9], [10.21, 4.75, 3.45], [7.71, 2.41, 1.01]], "Hf": [[1.9, 7.75, 2.71], [9.99, 1.23, 6.52], [9.82, 0.01, 1.97], [6.45, 5.67, 6.96], [3.81, 5.7, 10.17], [6.91, 4.98, 2.7], [6.58, 8.25, 2.29], [4.63, 2.58, 1.84], [1.24, 8.56, 9.68], [1.95, 4.11, 8.05], [9.29, 7.0, 7.19], [8.54, 4.82, 9.65], [8.15, 9.13, 4.87], [5.31, 2.92, 9.01], [3.12, 0.41, 7.32], [2.87, 0.45, 3.6], [4.41, 2.97, 5.19], [9.55, 7.49, 1.58], [7.98, 2.18, 4.11]], "O": [[10.46, 7.86, 8.46], [2.1, 6.1, 6.94], [6.65, 2.68, 2.59], [4.91, 4.23, 3.17], [7.48, 7.7, 6.39], [2.26, 9.05, 4.28], [8.83, 2.87, 9.97], [3.3, 2.49, 3.47], [2.82, 6.27, 4.15], [8.33, 9.33, 2.68], [3.99, 0.47, 9.9], [6.24, 1.82, 5.13], [7.32, 10.17, 6.37], [6.71, 9.13, 8.84], [8.99, 1.89, 2.28], [9.74, 5.65, 0.5], [0.33, 6.26, 2.82], [1.04, 0.97, 2.85], [10.18, 9.28, 0.41], [0.48, 1.41, 0.27], [2.78, 3.85, 5.96], [6.33, 8.88, 4.14], [2.72, 2.18, 0.96], [6.6, 1.33, 8.47], [7.4, 4.4, 0.9], [1.77, 10.34, 8.98], [0.43, 2.94, 7.13], [10.09, 8.3, 5.72], [9.11, 0.5, 4.65], [0.68, 3.92, 2.14], [8.76, 2.77, 5.88], [8.01, 6.71, 2.9], [7.81, 7.73, 0.62], [4.71, 2.19, 7.16], [5.43, 6.59, 2.6], [5.46, 6.68, 10.17], [5.88, 9.47, 0.76], [6.72, 4.24, 8.46], [4.62, 3.91, 0.31], [9.51, 0.54, 8.21], [9.99, 5.09, 8.04], [2.6, 2.26, 8.55], [2.55, 8.8, 6.94], [1.09, 7.25, 0.78], [1.2, 0.28, 6.16], [5.08, 7.29, 7.21], [3.49, 0.97, 5.39], [1.76, 4.76, 9.95], [8.22, 0.56, 0.3], [2.93, 9.05, 1.54], [6.07, 1.86, 0.3], [2.93, 7.38, 9.23], [5.58, 4.63, 5.62], [0.21, 8.77, 2.83], [4.92, 10.08, 7.08], [0.33, 4.82, 5.12], [8.56, 4.17, 3.62], [2.9, 5.83, 1.62], [3.97, 4.67, 8.41], [7.81, 6.57, 8.66], [4.45, 0.54, 2.34], [8.34, 5.37, 6.23]]}}, "density": {"method": "The volume that VASP's r²SCAN+rVV10 gave after the learned potential's quench.", "known_error": "It was 4% from the measured density (root mean square) in 45 oxide glasses and dense films.", "g_per_cm3": 6.94}, "thermal_conductivity": {"method": "Calculated by the harmonic theory of Allen and Feldman, in r²SCAN+rVV10 without spin, by our plane-wave PAW DFT code. That relaxed the cell's atoms again at its volume, to 0.003 eV/Å, and found its force constants by perturbation theory, at 500 eV and Γ. They were interpolated to 4×4×4 wavevectors, with the long-ranged forces of the Born charges. A mode's diffusivity sums its couplings to the others by the heat flux, and we gave that sum's delta function a Gaussian's standard deviation of 1.3 meV, which is four spacings of the lower half of the modes. The modes have Bose–Einstein statistics, and the structure is frozen at every temperature. Anharmonicity, the long free paths of sound waves, any electrons' heat and a film's interfaces are left out.", "known_error": "It usually reads low, and it failed its check on films. For about 55 bulk oxide glasses at room temperature, it gave a median 0.8 of the measured value, and 0.65 to 1.1 for eight in ten. About a quarter of those were measured as diffusivities, which we multiplied by our own heat capacities. For 19 oxide and nitride films the median was 0.8 too, but that range was 0.5 to 1.6, and it predicted the changes between one laboratory's films no better than assuming none. In–Zn and In–Ga–Zn oxides read 0.45 to 0.75, and no oxide of Hf or Zr could be checked. Other temperatures are nearly unchecked, and the cold values can be much lower still, as Si₃N₄'s was at 100 K.", "at_300_k_w_per_m_k": 0.867, "along_x_y_and_z_at_300_k_w_per_m_k": [0.899, 0.883, 0.819], "by_temperature_w_per_m_k": {"100 K": 0.379, "150 K": 0.551, "200 K": 0.688, "250 K": 0.791, "300 K": 0.867, "400 K": 0.966, "500 K": 1.02, "600 K": 1.06}}, "dielectric_response": {"method": "Perturbation theory in r²SCAN+rVV10 by our DFT code, on a shifted 2×2×2 mesh, with the ions' part from the harmonic modes at Γ. One soft mode can dominate that part in a cell.", "known_error": "These weren't themselves checked against measurements. In 356 oxide cells both constants were a median 2% above those of a method in VASP, whose static constant erred by about 25% against measured oxides. That one was 1.6 to 1.8 times too high for five of nine films with much La or Zr, and only 0.4 to 0.6 of the four highest measured constants, those of Nb₂O₅, SrTa₂O₆, LaLuO₃ and a bismuth borate.", "electronic_dielectric_constant": 3.69, "static_dielectric_constant": 15.1, "mean_born_charges_e": {"Al": 2.93, "Hf": 4.75, "O": -2.21}}, "run_times": ["r²SCAN+rVV10 relaxation, perturbation theory with a field and Allen–Feldman sums in our DFT code (97 atoms): 571 s on 16 vCPUs (AMD EPYC)."]}